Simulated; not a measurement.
{"formula": "Fe3Au2", "space_group": "I4/mmm", "property": "magnetic ground state among collinear orders", "method": {"name": "r²SCAN", "program": "dft", "known_error": "On metals of V to Ni other than oxides and halides in our tests, it told rightly whether a magnet has a net moment or is an antiferromagnet in 82 of 96, made strong magnets' net moments 14% too large on average, and gave moments to 13 of 22 that have no magnetic order. Its competing phases and elements may have used any of our builds. Put on one zero, their energies agreed within 0.13 meV per atom in nine of ten, but about one magnetic run in fifty ended in another state."}, "notes": ["The moments are spins alone, and a site's is that within a sphere whose radius is about 0.4 of its atom's shortest bond.", "A label such as Fe1 counts that element's sites, in the structure's order.", "The values with spin–orbit coupling rest on a further run, with no atom moved and the spins started along c. All the others leave it out.", "Moments that are too large can reverse the polarisation's sign, as they do in iron.", "r²SCAN puts the magnetic metals Cr, Fe and Co too low in energy beside many of their compounds, so one that has been made can seem unstable, most of all where that element is among its competing phases.", "In our tests r²SCAN made most magnetic metals' net moments too large, a few by over half. A weak moment can be several times too large, and even a large one may not be real."], "caution": "Some of these results are doubtful; see the notes after them.", "values": {"magnetic_order": "ferromagnetic", "kind_of_order_is_decided_in_this_method": true, "net_moment_μB_per_formula_unit": 8.88, "magnetisation_T": 1.45, "site_moments_μB": {"Fe1": 2.77, "Fe2": 3.14, "Au": 0.07}, "spin_polarisation_at_fermi_level_percent": -37, "with_spin_orbit": {"sizes_of_spin_moments_μB": {"Fe": {"from": 2.81, "to": 3.18}}, "net_spin_moment_μB_per_formula_unit": 9.08}, "without_it_on_the_same_k_points": {"sizes_of_spin_moments_μB": {"Fe": {"from": 2.81, "to": 3.18}}, "net_spin_moment_μB_per_formula_unit": 9.1}, "list_of_orders": [{"order": "parallel spins", "energy_meV_per_magnetic_atom": 0}, {"order": "spins opposed in none of the Fe1–Fe2 pairs at 2.50 Å, none of the Fe1–Fe1 pairs at 2.99 Å and all of the Fe2–Fe2 pairs at 5.71 Å", "energy_meV_per_magnetic_atom": 19.4}, {"order": "spins opposed in 1/4 of the Fe1–Fe2 pairs at 2.50 Å, half of the Fe1–Fe1 pairs at 2.99 Å and 1/4 of the Fe2–Fe2 pairs at 5.71 Å", "energy_meV_per_magnetic_atom": 130}, {"order": "spins opposed in all of the Fe1–Fe2 pairs at 2.50 Å, none of the Fe1–Fe1 pairs at 2.99 Å and none of the Fe2–Fe2 pairs at 5.71 Å", "energy_meV_per_magnetic_atom": 512}]}, "structure": {"cell": {"a": 2.992, "c": 15.954}, "sites": [["Fe", "2a", 0, 0, 0], ["Fe", "4e", 0, 0, 0.4164], ["Au", "4e", 0, 0, 0.1863]], "relaxed_in": "r²SCAN", "starting_structure": "a calculated one from the Alexandria database"}, "ground_state": {"method": "r²SCAN", "program": "dft", "energy_above_hull_meV_per_atom": 29}, "notes_on_the_results": {"notes": ["By their coarse meshes of k-points, the list's energies can be several meV off.", "The polarisation is averaged over about 0.1 eV, and is negative since it favours the minority spin.", "The crystal's relaxation began in space group Immm with 5 atoms in the primitive cell, and ended within 0.03 Å of the higher symmetry of space group I4/mmm.", "This is the lowest state found from 13 collinear starts. The list's distances and energies, per Fe, are from rougher runs with fewer k-points, on the structure relaxed from parallel spins. With the two compared states relaxed and with the full k-points, the best other state lies 14.5 meV per Fe higher. The list leaves out further states, from +218 up."]}}